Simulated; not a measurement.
{"title": "ClF₃ breaking its Cl–F bond, on bare Ta(110)", "sort": "an etchant's dissociation", "process": "chemical etching, by neutral molecules or atoms in a vacuum, with no ions, light or solvent", "equation": "the surface + ClF₃(g) → Cl (on 3 Ta) + 3 F (each on 3 Ta)", "notation": "A star marks an atom that is bound to the rest of the solid, a dot a dangling bond, and (g) one molecule or atom in the gas.", "surface": "bare Ta(110).", "molecules": ["ClF₃, chlorine trifluoride"], "series": [{"series": "A molecule breaks one of its bonds on a bare surface (the surface: bare Ta(110))", "what_changes": "the etchant", "here": "ClF₃"}, {"series": "A molecule breaks one of its bonds on a bare surface (the etchant: ClF₃)", "what_changes": "the surface and its site", "here": "bare Ta(110)"}], "method": {"slab": "The slab was cut from the bulk crystal, with 4 atomic layers. The lowest 2 are held at the bulk's places. For this record DFT relaxed all but the 32 held atoms of the slab's 64 (Ta₆₄), in a periodic cell of 11.41 by 11.41 Å at 109° (1.23 nm²) that is 25 Å high.", "dft": "Plane-wave PAW DFT, with a cutoff of 570 eV (around which the plane waves fade out), a 3×3 mesh of k-points shifted from Γ by 0.5 and 0.5 of a step, Gaussian smearing of 0.2 eV and a dipole correction. Each gas is one molecule in a box, at the same cutoff. Structures were converged on r²SCAN+rVV10's own forces, to 0.03 eV/Å unless a doubt says otherwise, by our optimiser, in which a learned potential only chooses the next point. Each energy is then a single point with a search for lower electronic states, magnetic ones included. The values in rev-vdW-DF2 and RPBE are such single points on r²SCAN+rVV10's structures, and not those methods' own minima or saddles. RPBE has no dispersion term, so can put a state that dispersion binds, as it does a large adsorbed molecule, far too high.", "search": "Paths were searched with the potential PET-MAD (PET-MAD-S 1.6, learned from r²SCAN without spin), with D3(BJ) added. From 6 choices of reacting atoms it relaxed 80 poses with the bonds half made, tried to climb from 0 of them to saddles, and drove the bonds from 10 other starts, and found 10 paths, repeats included. The choices were of these sorts: with only F drawn to Ta; with F drawn to Ta and Cl to Ta. One of the lowest paths was then tried in DFT. A lower path, or another reaction altogether, may exist. Any barrier between the gas and the path's start wasn't searched for in DFT. Beside those counts, a second search from 20 new starts, with another learned potential, offered DFT no further path. The lowest product was sought from poses of the whole gas, and then by 837 relaxations in another learned potential, with the fragments set down at random sites or as in like cases' products. DFT relaxed 1 of the forms that those searches gave. The times that are listed leave out those searches' runs on the potentials.", "zero_point_terms": "They are harmonic, from the vibrations of 5 atoms at and around the reacting bonds, with all the others held."}, "known_errors": ["This sort of step hasn't been checked against measurements. Where 17 saddles from the same search were set against experiments, mostly for small molecules on silicon and metals, r²SCAN+rVV10's energy from the gas was off by 0.38 eV on average (70% of their mean size), and too low in 16. In a related check of 14 measured bonds of H, O, Cl and I atoms to metals, r²SCAN+rVV10 overbound by a mean 12% (28% in the four with a halogen), where RPBE erred by 5%.", "In a random 44 steps with a whole barrier, a harder search from another seed moved that by a mean 0.04 eV (3%), and lowered no highest saddle by over 0.05 eV, but in two it found only a barrier 0.3 or 0.5 eV (5 or 48%) higher. Of eight with a partial or stray path, it lowered one by 1.05 eV (75% of those barriers' mean). Of 11 with no barrier, it gave a saddle in one. ", "Energies are electronic ones, extrapolated to no smearing, with no zero-point, thermal or entropy terms and no spin–orbit coupling. They hold for this slab and coverage, and the slab's size wasn't varied for this case."], "doubts": ["Some of these results are doubtful; see the notes after them."], "reacting_bonds": {"mechanism_searched": "One Cl–F bond parts. The halves were drawn towards open atoms of the surface, but are free to end anywhere, or to part further.", "site_and_mechanism": "with only F drawn to Ta", "bonds_to_break": ["F67–Cl65"], "pairs_that_the_search_drew_together": ["Ta49–F67"]}, "outcome": "No barrier was found along this path. DFT followed it downhill to the reacted state. It starts 0.24 eV below the reactants apart, with the gas's nearest atom 3.6 Å from one of the surface's. The lowest product found with the same fragments as the path's end is another form of Cl (on 3 Ta) + 3 F (each on 3 Ta). A separate search gave no usable product with just one of the gas's bonds parted.", "values": [{"quantity": "barrier from the path's start to its end", "definition": "No saddle was found, in r²SCAN+rVV10. The other methods didn't test that.", "eV": {"r²SCAN+rVV10": 0.0}}, {"quantity": "reaction energy", "definition": "The energy of the path's end less that of the reactants apart. It's negative where the step releases energy. The product is the minimum in which this path ends, and may not be the lowest.", "eV": {"r²SCAN+rVV10": -16.26, "rev-vdW-DF2": -14.66, "RPBE": -13.39}, "agreement": "The slab's 2 methods with dispersion agree on the sign, and span 1.60 eV, or 10% of r²SCAN+rVV10's value. RPBE, without dispersion, has the same sign as r²SCAN+rVV10.", "zero_point_term_to_add_eV": {"r²SCAN+rVV10": -0.01}}, {"quantity": "reaction energy to the lowest product found", "definition": "The energy of splitting into the same fragments, to the lowest product of a separate search over sites and conformers, which a learned potential proposed and DFT relaxed. No path to that product was calculated. This case's series take this value. In it Cl65 is bonded to Ta60, Ta55 and Ta56; F66 is bonded to Ta58, Ta53 and Ta54; F67 is bonded to Ta50, Ta61 and Ta49; F68 is bonded to Ta53, Ta57 and Ta56.", "eV": {"r²SCAN+rVV10": -16.63, "rev-vdW-DF2": -14.95, "RPBE": -13.66}, "agreement": "The slab's 2 methods with dispersion agree on the sign, and span 1.68 eV, or 10% of r²SCAN+rVV10's value. RPBE, without dispersion, has the same sign as r²SCAN+rVV10."}], "states": {"about": "All of these are r²SCAN+rVV10's, unless a key names another method. An atom's number is its place in the cell, and a bonded neighbour is any atom within about 1.3 times the sum of the covalent radii, which at a saddle can be a mere contact. Energies count from the surface before the step, with any arriving gas far away. Where a molecule has no bound empty level, its LUMO is a state of its box. A d band's centre is taken from 10 eV below the Fermi level to 5 eV above. The dipole is the whole cell's, and is positive where its positive end is on top.", "in_order": [{"state": "the surface before the step", "is": "a minimum", "bonded_neighbours_Å": {"Ta49": "10 Ta at 2.78 to 3.29"}, "bader_charges_e": {"Ta49": -0.13}, "work_function_eV": 4.98, "d_band_centres_from_the_fermi_level_eV": {"Ta49": 0.65}, "dipole_e_Å": 0.04}, {"state": "the arriving gas", "is": "a molecule of ClF₃", "lengths_Å": {"F67–Cl65": 1.61}, "bonded_neighbours_Å": {"Cl65": "F67 1.61, F66 1.71, F68 1.71", "F67": "Cl65 1.61"}, "bader_charges_e": {"Cl65": 1.31, "F67": -0.37}, "homo_lumo_gap_eV": {"r²SCAN+rVV10": 3.45}}, {"state": "the path's start", "is": "no minimum, but the point from which DFT's free relaxation began, as the potential's search placed it", "energy_eV": -0.24, "lengths_Å": {"F67–Cl65": 1.77, "Ta49–F67": 3.64}}, {"state": "the path's end", "is": "a minimum", "energy_eV": -16.26, "lengths_Å": {"F67–Cl65": 3.49, "Ta49–F67": 2.28}, "bonded_neighbours_Å": {"Ta49": "F67 2.28, Cl65 2.54, 10 Ta at 2.79 to 3.32", "Cl65": "Ta49 2.54, Ta53 2.61, Ta52 2.61", "F67": "Ta50 2.21, Ta61 2.22, Ta49 2.28"}, "bader_charges_e": {"Ta49": 0.39, "Cl65": -0.7, "F67": -0.79, "sum over the atoms from the gas": -3.08}, "work_function_eV": 4.64, "dipole_e_Å": 0.26, "other_bonds_since_the_reactants": "Ta49–Cl65, Ta50–F67, Ta52–Cl65, Ta52–F68, Ta53–Cl65, Ta53–F66, Ta54–F66, Ta58–F66 and 3 more formed, and Cl65–F66 and Cl65–F68 parted"}]}, "structures": {"about": "Positions in Å of the reacting groups and the atoms that hold them, with the vacuum along +z. The minima and saddles are r²SCAN+rVV10's. The slab is periodic in its plane, so two bonded atoms may be printed a cell apart.", "the path's start": "Ta49 3.80 5.38 12.93; Ta50 2.85 8.07 12.91; Ta52 4.76 2.69 12.89; Ta53 6.66 5.38 12.89; Ta54 5.71 8.07 12.89; Ta58 8.55 8.07 12.89; Ta61 0.95 5.38 12.90; Ta63 2.85 0.00 12.89; Ta64 1.90 2.69 12.90; Cl65 3.99 5.82 18.24; F66 5.28 6.93 17.89; F67 3.56 5.87 16.52; F68 2.68 4.72 18.50", "the path's end": "Ta49 3.78 5.39 12.91; Ta50 2.86 8.08 12.94; Ta52 4.79 2.66 12.96; Ta53 6.70 5.36 12.96; Ta54 5.64 8.15 12.86; Ta58 8.56 8.10 12.94; Ta61 0.94 5.37 12.94; Ta63 2.82 -0.02 12.94; Ta64 1.81 2.73 12.86; Cl65 5.13 4.44 14.83; F66 7.01 7.14 14.27; F67 2.31 6.43 14.31; F68 3.22 1.76 14.27"}, "notes_on_the_results": {"doubts": ["By the path's end, Cl65–F66 and Cl65–F68 parted too. The search didn't ask for that, and the energies include it."]}, "run_times": ["search for the step's paths with the learned potential PET-MAD and D3(BJ) (68 atoms): 201 s on 16 vCPUs (Intel Xeon).", "starts for a second search with the learned potential PET-MAD and D3(BJ) (68 atoms): 142 s on 8 vCPUs (Intel Xeon).", "searches for saddles and their ends with a learned potential, and not DFT (68 atoms): 10 s on one shared H100.", "r²SCAN+rVV10 relaxation, with the learned potential PET-MAD choosing the steps, 2 runs (64 to 68 atoms): 376 to 537 s each on 16 vCPUs (AMD EPYC 9755, Intel Xeon 6975P-C).", "r²SCAN+rVV10 single point, with a search for lower electronic states, 4 runs (64 to 68 atoms): 1,648 to 5,134 s each on 16 vCPUs (AMD EPYC, Intel Xeon, Intel Xeon 6975P-C).", "r²SCAN+rVV10 relaxation of a molecule in the DFT code, with the learned potential PET-MAD choosing the steps (4 atoms): 16 s on 8 vCPUs (AMD EPYC).", "r²SCAN+rVV10 single point of a molecule in the DFT code, with a search for lower electronic states (4 atoms): 16 s on 8 vCPUs (AMD EPYC).", "r²SCAN+rVV10 search for saddles and their ends in the DFT code, with the learned potential PET-MAD choosing the steps (68 atoms): 2,471 s on 16 vCPUs (AMD EPYC).", "rev-vdW-DF2 single point, with a search for lower electronic states, 3 runs (64 to 68 atoms): 1,029 to 2,587 s each on 16 vCPUs (AMD EPYC, Intel Xeon, Intel Xeon 6975P-C).", "RPBE single point, with a search for lower electronic states, 3 runs (64 to 68 atoms): 1,285 to 2,900 s each on 16 vCPUs (Intel Xeon, Intel Xeon 6975P-C).", "rev-vdW-DF2 single point of a molecule in the DFT code, with a search for lower electronic states (4 atoms): 15 s on 8 vCPUs (AMD EPYC).", "RPBE single point of a molecule in the DFT code, with a search for lower electronic states (4 atoms): 6 s on 8 vCPUs (AMD EPYC).", "r²SCAN+rVV10 force constants by finite differences in the DFT code, 2 runs (64 to 68 atoms): 455 to 4,906 s each on 16 vCPUs (AMD EPYC, Intel Xeon).", "r²SCAN+rVV10 force constants by finite differences in the DFT code (4 atoms): 137 s on 8 vCPUs (Intel Xeon)."]}